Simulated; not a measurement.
{"formula": "MnScSn2Te5", "space_group": "Cmc2_1", "property": "Bader charges", "method": {"name": "r²SCAN+rVV10, with Bader's analysis of the density", "program": "our DFT code", "known_error": "In our tests on over 100 crystals, our DFT code's and VASP's mean charges of an element differed by 0.01 e in the median, and by about 0.3 e at most, in perchlorates, where our DFT code's match a calculation with all the electrons."}, "notes": ["Sites are numbered by element in the order of the structure's list, and are given only where an element's atoms differ by 0.05 e or more.", "A Bader charge is not an oxidation state: in a salt it's usually smaller, and in an alloy it also counts how the atoms share the space.", "Our own script averages the atoms' charges, and gives any maximum of the density on a bond between two like atoms of a non-metal or metalloid to those atoms.", "Electrons between the atoms, as in an electride, count as an atom's unless the density has a maximum there.", "The values leave out spin–orbit coupling.", "The remaining notes are on the crystal's structure and ground state.", "r²SCAN+rVV10 can give a metal moments that are too large, or that the real one lacks, and can choose the wrong order."], "caution": "The crystal's structure or ground state is in some doubt; see the notes after the results.", "values": {"mean_charges_e": {"Mn": 0.86, "Sc": 1.66, "Sn": 0.69, "Te": -0.78}, "charges_of_unlike_sites_e": {"Te1": -0.61, "Te2": -0.72, "Te3": -0.86, "Te4": -0.95, "Te5": -0.79}, "mean_basin_volumes_Å3": {"Mn": 15.1, "Sc": 11.9, "Sn": 27.7, "Te": 39.7}}, "structure": {"cell": {"a": 4.181, "b": 19.306, "c": 13.928}, "sites": [["Mn", "4a", 0, 0.0802, 0], ["Sc", "4a", 0, 0.2987, 0.3911], ["Sn", "4a", 0, 0.3353, 0.7294], ["Sn", "4a", 0, 0.429, 0.0449], ["Te", "4a", 0, 0.0006, 0.1559], ["Te", "4a", 0, 0.1491, 0.3785], ["Te", "4a", 0, 0.1863, 0.7472], ["Te", "4a", 0, 0.2139, 0.0395], ["Te", "4a", 0, 0.4595, 0.3909]], "relaxed_in": "r²SCAN+rVV10", "starting_structure": "a calculated one from the Alexandria database"}, "ground_state": {"method": "r²SCAN+rVV10", "program": "our DFT code", "energy_above_hull_meV_per_atom": 73, "magnetic_order": "ferromagnetic", "kind_of_order_is_decided_in_this_method": false}, "notes_on_the_results": {"notes": ["The remaining notes are on the crystal's structure and ground state.", "The magnetic order is undecided, since the lowest states are too close to rank with confidence."]}, "run_times": {"this_property": ["Our DFT code, r²SCAN+rVV10 single point with Bader charges (18 atoms, 320 k-points, spin-polarised): 4.6 min on 16 vCPUs (AMD EPYC)."]}}